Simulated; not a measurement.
{"formula": "CdTe", "space_group": "F-43m", "property": "refractive index and optical absorption", "method": {"name": "r²SCAN with spin–orbit coupling, by independent particles, with the shift that would give HSE06's gap without the coupling, and without excitons, local fields or phonons", "program": "dft", "known_error": "In our tests it missed 15 measured gaps of compounds of Tl, Pb or Bi by 0.4 eV on average, mostly too low, and eight refractive indices were 4% too high."}, "notes": ["Each transition is smeared by 0.1 eV, which limits how well an onset is placed.", "The onsets share the error of HSE06's gap. In our tests on 150 semiconductors to which it gave 1 to 4 eV, HSE06 missed the measured gap by 0.3 eV on average, and was up to about 1 eV too narrow in ionic ones.", "The remaining notes are on the crystal's structure and ground state.", "Without spin–orbit coupling, a narrow gap in r²SCAN+rVV10 of a compound of Sb, Te, Hg or Tl can be too wide as well as too narrow.", "With spin–orbit coupling a gap in r²SCAN+rVV10 is usually too narrow, so it needn't be nearer the real one than the gap without."], "caution": "Some of these results are doubtful; see the notes after them.", "structure": {"cell": {"a": 6.52}, "sites": [["Cd", "4a", 0, 0, 0], ["Te", "4c", 0.25, 0.25, 0.25]], "relaxed_in": "r²SCAN+rVV10", "starting_structure": "a measured one from the Crystallography Open Database"}, "values": {"refractive_index_at_long_wavelengths": 2.69, "electronic_permittivity": 7.23, "refractive_index_at_589_nm": 3.05, "abbe_number": null, "onset_of_direct_absorption_at_1_per_μm_eV": 1.43, "onset_above_band_gap_eV": 0.12, "onset_of_direct_absorption_at_10_per_μm_eV": 2.54, "direct_absorption_at_589_nm_per_μm": 4.0, "efficiency_of_an_ideal_solar_cell_0.5_μm_thick_by_direct_absorption_percent": 29.8}, "measured": ["The measured band gap is 1.61 eV, at 4.5 K, by photoluminescence, on a film, taken here to be of the form with space group F-43m (Kosyak et al., Journal of Alloys and Compounds, 2016).", "The measured electronic permittivity is 7.21, at 300 K (quoted by Skelton et al., arXiv:2005.00277, 2020).", "The measured refractive index is 2.672, for light of 10 μm, at 300 K (quoted by Durvasula and Murarka, GACIAC HB-84-01, 1984).", "A measured gap includes the effects of vibrations and of spin–orbit coupling, which usually narrow it, and an optical one is lower again by the exciton's binding. Where the gap is indirect, a value that isn't said to be direct or indirect may be the lowest direct gap.", "An index that is measured with visible or near-infrared light lies above its long-wavelength limit, and the more so the nearer the light is to the gap.", "Measured: electronic permittivity 7.2 (optical dielectric constant).", "Measured: electronic permittivity 7.21.", "Measured: electronic permittivity 7.1 (zincblende, 300 K).", "Measured: refractive index 2.74 (single crystal, average index).", "Measured: refractive index 2.67 (infrared).", "Measured: refractive index 2.69 (at 10000 nm, 298 K)."], "ground_state": {"method": "r²SCAN+rVV10", "program": "dft", "energy_above_hull_meV_per_atom": 0, "magnetic_order": "none"}, "notes_on_the_results": {"notes": ["Every transition is moved up by 0.36 eV, which without the coupling would make the least direct gap 1.57 eV, as in HSE06. The coupling narrows r²SCAN's least direct gap by 0.26 eV, to 0.96 eV, which the shift makes 1.31 eV. It narrows r²SCAN's band gap by 0.26 eV, and the same change turns the 1.57 eV in HSE06 into 1.31 eV.", "The absorption at 589 nm is rough: near that height above the edge, a sum on this k-mesh without the coupling is up to 30% off the converged absorption. The absorption that is given below without the coupling is the converged one.", "Up to 8 eV, the mean ε₂, smoothed, has peaks of 16 at 5.1 eV and 9.0 at 6.4 eV.", "Light of 589 nm lies above the direct gap, so the index there is the real part of a complex one, which we haven't tested and which can change fast with the wavelength. The index rises by 0.2202 from 656 to 486 nm, for an Abbe number of 9.3, which doesn't count, since the crystal absorbs at or near those wavelengths.", "Sunlight (AM1.5G) offers 35.6 mA/cm² above the band gap of 1.31 eV, of which a film 500 nm thick on a mirror, with no reflection at its front, absorbs 32.0. With only the radiative loss of a perfect absorber with that gap, a film's efficiency would be 29.8%.", "Without the coupling, by the same functional and shift, absorption would reach 1 per μm at 1.65 eV, which is 0.08 eV above its band gap of 1.57 eV; at 589 nm the absorption would be 4.9 per μm and the index 3.01; a film's efficiency would be 28.6%."]}, "run_times": {"this_property": ["r²SCAN single point, 2 runs (2 atoms): 2 s (5×5×5 k-mesh) and 6 s (8×8×8 k-mesh) on 4 vCPUs (Intel Xeon).", "r²SCAN single point with band energies, 2 runs (2 atoms, 5×5×5 k-mesh): 2 s (bands at 2 k-points) and 3 s (bands at 47 k-points) on 4 vCPUs (Intel Xeon).", "HSE06 single point (2 atoms, 6×6×6 k-mesh): 14 s on 16 vCPUs (Intel Xeon).", "r²SCAN+SOC single point with band energies (2 atoms, 5×5×5 k-mesh, with a search for the band edges): 8 s on 4 vCPUs (Intel Xeon).", "r²SCAN+SOC single point with independent-particle optics (2 atoms, 8×8×8 k-mesh, 24×24×24 k-mesh for the optics, 26 empty bands): 1.9 min on 16 vCPUs (Intel Xeon).", "r²SCAN single point with independent-particle optics, 2 runs (2 atoms, 13 empty bands): 6 s (6×6×6 k-mesh) and 34 s (8×8×8 k-mesh, 24×24×24 k-mesh for the optics) on 4 vCPUs (Intel Xeon).", "Together these used 37 vCPU-minutes."]}}